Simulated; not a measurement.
{"title": "Electromigration barriers: the Ir adatom on IrSi(010)", "crystal": {"formula": "IrSi", "structure": "MnP type", "space group": "Pnma (62)", "r²SCAN conventional cell's edges in Å, and its angles": [5.542, 3.253, 6.27, 90.0, 90.0, 90.0]}, "face": "An ideal cut, bare and relaxed, with no search for a reconstruction or segregation. It has Ir and Si outermost.", "method": "Plane-wave PAW DFT, in a periodic slab of 96 atoms, 8.1 Å thick, with its lowest layers held, about 15 Å of vacuum and a dipole correction, at the perfect crystal's lattice at 0 K, with no spin–orbit coupling or zero-point energy. The learned potential PET-MAD proposed the starting structures, and gives none of the values. Structures and vibrations are r²SCAN's, without spin, with 0.25 eV of Gaussian smearing and k-points about 0.25 Å⁻¹ apart. Energies are single points on an interpolated mesh that is twice as fine, extrapolated from 0.15 eV of smearing to none, each with a search for lower electronic and magnetic states at 0.25 Å⁻¹. PBEsol and RPBE take those structures, scaled to their own volumes of the crystal. The smooth cutoff's middle is 570 eV in r²SCAN and 360 eV in the others. The vibrations of the saddle of hop 4, the saddle of hop 7 and the saddle of hop 11 were run separately, in 38 minutes on an H100, and aren't among its listed runs.", "lab_check": "This method missed its lab check. The main method differed from 11 measured barriers of a metal's own adatom, on faces of Al, Cu, Ir, Rh and W, by 22% on average (9 too high), and gave no value for 1 more. Our limit for passing is 20%. Vacancies, formation energies and compounds' faces are unchecked.", "our_tests": "In r²SCAN, on pure metals, larger slabs moved 47 defects' easiest barriers on average by 5% of their mean size (0.29 eV at most, and 8 by over 10%), their formation energies by 10% (0.22 eV, and 22), and 39 activation energies by 4% (0.28 eV, and 7). Denser k-points moved barriers and activation energies by under 1% on average, and δD's prefactor by up to twofold. Compounds' faces weren't tested so. A search can miss a lower form or route. ", "about": "As this defect travels it carries 1 Ir atom with it. A migration barrier is the highest saddle of the lowest route found on which the defect advances without end, over the lowest form that has the same atoms, which needn't lie on that route. How much it carries depends on its number too, so the activation energy adds its formation energy, with atoms taken from or given to the bulk. That is an effective energy at 300 °C, with the chemical potentials that the bulk's single defects set at the exact composition. δD is its number per area in equilibrium, with its vibrations' entropy, times its diffusion coefficient and an atom's volume, on a terrace with no steps or thermal expansion. Neither δD nor the activation energy is given where it forms for under 0.15 eV in this slab, since a face with so cheap a defect wouldn't stay as it was cut. Rates are from classical harmonic transition-state theory, with the forms in equilibrium with each other, and are poor for barriers under about 0.15 eV. All methods use r²SCAN's vibrations of all the free atoms, in which any mode under 0.5 THz counts as that, but for a saddle's unstable one. Diffusion is that of a walk on the listed hops. A hop with no prefactor of its own takes that of r²SCAN's limiting one, and a form with no vibrations of its own takes the entropy of r²SCAN's lowest. The walk's count of parallel paths can be threefold off. The temperatures stand for a working chip, an accelerated test and the hottest step in making its wiring, at zero pressure. The current's force isn't calculated here. Lengths are in Å, volumes in Å³, charges in e and moments in μB. Bader charges are rough, and are left out where the program found their basins unstable.", "search": {"about": "The potential tried the extra atom's hops, alone and in exchange with a neighbour. The defect could have at most two further misplaced atoms or empty sites, within about 5 Å, and no deeper than 1.6 Å. That width left out its displaced neighbours. A second search, from another seed, went on from the first. It sought no saddle over 7 eV. r²SCAN screened the likely hops by single points, and refined the lowest routes by climbing-image elastic bands.", "on the potential": {"forms": 32, "elastic bands": 1485}, "in r²SCAN": {"single points": 52, "relaxations": 9, "elastic bands": 16}}, "effective formation energy of its lowest form, eV": {"r²SCAN": -0.01, "PBEsol": 0.08, "RPBE": -0.01, "spread": "0.09 eV"}, "supercell": [[11.0834, 6.2696, 0.0], [0.0, 12.5393, 0.0], [0.0, 0.0, 23.0]], "top layers of the clean face, in r²SCAN": {"Si": {"mean Bader charge": 1.42}, "Ir": {"mean Bader charge": -1.4}}, "forms, with energies over each method's lowest": [{"form": 1, "energy, eV": {"r²SCAN": 0.0, "PBEsol": 0.0, "RPBE": 0.0}, "in r²SCAN": {"parts": [{"part": "Ir adatom", "height over the top": 0.55, "straight beneath": "no atom", "neighbours": {"Si": "1 at 2.25, 1 at 2.31, 1 at 2.48", "Ir": "1 at 2.66, 1 at 2.67, 1 at 2.82, 1 at 2.85"}, "Bader charge": -1.14}], "structure": {"elements, in order": "Si16Ir16Si32Ir33", "positions": [[1.0057, 2.7386, 6.5], [3.7766, 12.9355, 6.5], [4.536, 3.531, 8.1267], [1.7651, 5.8735, 8.1267], [1.0057, 9.0083, 6.5], [3.7766, 6.6659, 6.5], [4.536, 9.8006, 8.1267], [1.7651, 12.1431, 8.1267], [6.5474, 9.0083, 6.5], [9.3183, 6.6659, 6.5], [10.0777, 9.8006, 8.1267], [7.3068, 12.1431, 8.1267], [6.5474, 15.2779, 6.5], [9.3183, 12.9355, 6.5], [10.0777, 16.0703, 8.1267], [7.3068, 5.8735, 8.1267], [0.0076, 4.9826, 6.5], [2.7785, 4.4218, 6.5], [11.0758, 7.5567, 8.1267], [2.7632, 1.8478, 8.1267], [0.0076, 11.2523, 6.5], [2.7785, 10.6915, 6.5], [11.0758, 13.8263, 8.1267], [2.7632, 8.1175, 8.1267], [5.5493, 11.2523, 6.5], [8.3202, 10.6915, 6.5], [5.5341, 7.5567, 8.1267], [8.3049, 8.1175, 8.1267], [5.5493, 4.9826, 6.5], [8.3202, 16.9611, 6.5], [5.5341, 13.8263, 8.1267], [8.3049, 14.3871, 8.1267], [0.9906, 2.7573, 9.7635], [3.7747, 12.897, 9.7554], [4.5539, 3.5026, 11.3704], [1.6926, 5.8867, 11.3961], [1.0103, 2.7514, 12.9762], [3.7574, 12.9469, 13.0215], [4.5687, 3.3721, 14.916], [1.4899, 5.959, 14.8559], [0.9898, 9.0284, 9.7651], [3.7726, 6.6493, 9.7592], [4.5239, 9.8487, 11.3985], [1.7686, 12.0887, 11.41], [1.0137, 9.0285, 13.0539], [3.807, 6.6506, 12.9229], [4.4857, 9.5967, 14.5469], [1.7151, 12.3431, 14.5676], [6.5514, 9.0371, 9.7509], [9.3159, 6.6513, 9.7708], [10.0609, 9.8322, 11.4134], [7.2891, 12.1072, 11.4058], [6.4916, 8.9738, 13.0139], [9.3182, 6.6543, 13.0106], [10.0075, 9.6634, 14.5581], [7.2333, 12.2959, 14.5481], [6.5594, 15.2828, 9.7635], [9.3069, 12.9292, 9.777], [10.0702, 16.1145, 11.4093], [7.2944, 5.8411, 11.3908], [6.524, 15.2924, 13.0077], [9.2975, 12.903, 13.0087], [10.0229, 15.9517, 14.5794], [7.2945, 5.9931, 14.597], [11.068, 11.2523, 9.7586], [2.7584, 4.4384, 9.8069], [11.0741, 7.5332, 11.3489], [2.7601, 1.8266, 11.3097], [11.0867, 11.2217, 13.1707], [2.833, 4.3951, 12.8274], [10.984, 7.5839, 14.4305], [2.6774, 1.9199, 14.4368], [11.0802, 17.5173, 9.7462], [2.7642, 10.6901, 9.7217], [11.0603, 13.8317, 11.3671], [2.752, 8.1658, 11.3398], [11.0604, 17.5012, 13.1546], [2.7336, 10.7406, 13.2255], [10.948, 13.8344, 14.4166], [2.7113, 8.0509, 14.4016], [5.5379, 11.2434, 9.7368], [8.3065, 10.703, 9.7568], [5.5285, 7.5469, 11.2925], [8.2968, 8.1317, 11.3522], [5.4937, 11.19, 13.1845], [8.2734, 10.7183, 13.1503], [5.4207, 7.4301, 14.5568], [8.1853, 8.1155, 14.3978], [5.5404, 4.9619, 9.7616], [8.3124, 16.9693, 9.7429], [5.5328, 13.7865, 11.3353], [8.298, 14.4195, 11.3677], [5.5707, 4.9376, 13.0512], [8.2987, 16.9923, 13.1504], [5.4415, 13.8432, 14.4157], [8.2153, 14.3936, 14.4123], [3.6816, 5.4961, 15.1101]]}}}, {"form": 2, "energy, eV": {"r²SCAN": 0.81, "PBEsol": 0.94, "RPBE": 0.72}, "in r²SCAN": {"parts": [{"part": "Si vacancy", "site's depth under the top": 0.0}, {"part": "Si adatom", "height over the top": 0.31, "straight beneath": "no atom", "neighbours": {"Ir": "1 at 2.37, 1 at 2.38, 1 at 2.44, 1 at 2.46, 1 at 2.79", "Si": "1 at 2.53"}}, {"part": "Ir adatom", "height over the top": 0.55, "straight beneath": "no atom", "neighbours": {"Si": "1 at 2.34, 1 at 2.37, 1 at 2.46, 1 at 2.56", "Ir": "1 at 2.60, 1 at 2.89"}}], "dumbbell": "Si and Si share Si's site, 3.08 Å apart. Si and Ir share Si's site, 2.37 Å apart. Ir and Si share Si's site, 2.34 Å apart. Ir and Si share Si's site, 2.37 Å apart.", "the parts' distances from each other": [2.27, 4.58, 2.37], "other atoms far off any site, with that distance": [["Si", 1.67], ["Ir", 0.61]]}}, {"form": 3, "energy, eV": {"r²SCAN": 0.95, "PBEsol": 0.95, "RPBE": 0.85}, "in r²SCAN": {"parts": [{"part": "Ir adatom", "height over the top": 0.53, "straight beneath": "no atom", "neighbours": {"Si": "1 at 2.27, 1 at 2.33, 1 at 2.46", "Ir": "1 at 2.65, 1 at 2.72, 1 at 2.81, 1 at 2.89"}}], "other atoms far off any site, with that distance": [["Si", 1.74], ["Si", 0.62]]}}, {"form": 4, "energy, eV": {"r²SCAN": 1.03, "PBEsol": 1.13, "RPBE": 0.89}, "in r²SCAN": {"parts": [{"part": "Ir adatom", "height over the top": 1.13, "straight beneath": "Ir, 2.7 down", "neighbours": {"Si": "1 at 2.27, 1 at 2.29", "Ir": "1 at 2.58, 1 at 2.77"}, "moment": 0.21}]}}, {"form": 5, "energy, eV": {"r²SCAN": 1.08, "PBEsol": 1.2, "RPBE": 0.92}, "in r²SCAN": {"parts": [{"part": "Ir adatom", "height over the top": 1.27, "straight beneath": "Ir, 2.9 down", "neighbours": {"Si": "1 at 2.25, 1 at 2.31, 1 at 2.38", "Ir": "1 at 2.75, 1 at 2.87"}, "moment": 0.42}], "other atoms far off any site, with that distance": [["Si", 1.7]]}}, {"form": 6, "energy, eV": {"r²SCAN": 1.28, "PBEsol": 1.34, "RPBE": 1.15}, "in r²SCAN": {"parts": [{"part": "Ir on Si's site", "site's depth under the top": 0.0}, {"part": "Si adatom", "height over the top": 1.8, "straight beneath": "no atom", "neighbours": {"Ir": "2 at 2.33, 1 at 2.37"}}], "the parts' distances from each other, from an antisite's lattice site": [2.27]}}, {"form": 7, "energy, eV": {"r²SCAN": 1.51, "PBEsol": 1.71, "RPBE": 1.27}, "in r²SCAN": {"parts": [{"part": "Ir adatom", "height over the top": 1.86, "straight beneath": "no atom", "neighbours": {"Si": "1 at 2.19", "Ir": "1 at 2.50, 1 at 2.57"}}]}}], "hops, with energies likewise": [{"hop": 1, "from form": 1, "to form": 3, "moves": ["Si goes 1.77 Å, from Si's site to off the sites"], "saddle, eV": {"r²SCAN": 0.99, "PBEsol": 1.01, "RPBE": 0.89}}, {"hop": 2, "from form": 2, "to form": 3, "moves": ["Si goes 1.26 Å, from off the sites to Si's site"], "saddle, eV": {"r²SCAN": 1.02, "PBEsol": 1.03, "RPBE": 0.91}}, {"hop": 3, "from form": 1, "to form": 4, "moves": ["Ir goes 1.81 Å"], "saddle, eV": {"r²SCAN": 1.2, "PBEsol": 1.19, "RPBE": 1.05}}, {"hop": 4, "from form": 5, "to form": 2, "moves": ["Si goes 1.53 Å, from Si's site to off the sites", "Ir goes 1.33 Å"], "saddle, eV": {"r²SCAN": 1.23, "PBEsol": 1.33, "RPBE": 1.05}, "r²SCAN Vineyard prefactor from form 1, THz": 1.5}, {"hop": 5, "from form": 2, "to form": 1, "moves": ["Ir goes 2.57 Å", "Si goes 2.45 Å, from off the sites to Si's site", "Si goes 1.38 Å, from off the sites to Si's site"], "saddle, eV": {"r²SCAN": 1.3, "PBEsol": 1.39, "RPBE": 1.17}, "r²SCAN Vineyard prefactor from form 1, THz": 6.1}, {"hop": 6, "from form": 1, "to form": 6, "moves": ["Si goes 2.08 Å, from Si's site to off the sites", "Ir goes 1.77 Å, from off the sites to Si's site"], "saddle, eV": {"r²SCAN": 1.31, "PBEsol": 1.36, "RPBE": 1.17}}, {"hop": 7, "from form": 5, "to form": 1, "moves": ["Ir goes 1.9 Å", "Si goes 1.84 Å, from off the sites to Si's site"], "saddle, eV": {"r²SCAN": 1.44, "PBEsol": 1.49, "RPBE": 1.27}, "r²SCAN Vineyard prefactor from form 1, THz": 44.0}, {"hop": 8, "from form": 4, "to form": 1, "moves": ["Ir goes 1.84 Å"], "saddle, eV": {"r²SCAN": 1.58, "PBEsol": 1.65, "RPBE": 1.36}}, {"hop": 9, "from form": 6, "to form": 1, "moves": ["Ir goes 2.1 Å, from Si's site to off the sites", "Si goes 2.0 Å, from off the sites to Si's site"], "saddle, eV": {"r²SCAN": 1.62, "PBEsol": 1.66, "RPBE": 1.46}}, {"hop": 10, "from form": 1, "to form": 1, "moves": ["Ir goes 2.99 Å, from off the sites to Ir's site", "Ir goes 2.88 Å, from Ir's site to off the sites"], "saddle, eV": {"r²SCAN": 2.49, "PBEsol": 2.51, "RPBE": 2.25}, "r²SCAN Vineyard prefactor from form 1, THz": 53.0}, {"hop": 11, "from form": 4, "to form": 7, "moves": ["Ir goes 2.55 Å"], "saddle, eV": {"r²SCAN": 2.53, "PBEsol": 2.67, "RPBE": 2.18}, "r²SCAN Vineyard prefactor from form 1, THz": 4.3}, {"hop": 12, "from form": 7, "to form": 1, "moves": ["Ir goes 3.48 Å"], "saddle, eV": {"r²SCAN": 2.46, "PBEsol": 2.53, "RPBE": 2.17}}], "directions": {"along [100]": {"the hops in one period of r²SCAN's route, each in some orientation and sense": [5, 1, 2, 5, 1, 2], "limiting hop": {"r²SCAN": 5, "PBEsol": 5, "RPBE": 5}, "migration barrier, eV": {"r²SCAN": 1.3, "PBEsol": 1.39, "RPBE": 1.17, "spread": "0.22 eV, or 17% of their mean size"}, "rates": {"r²SCAN unstable mode, i THz": 1.8, "r²SCAN Vineyard prefactor from form 1, in the fixed cell, THz": 6.1, "log10 of the passages over one such saddle each way, per second, over the number of defects in the lowest form": {"100 °C": {"r²SCAN": -4.7, "PBEsol": -6.0, "RPBE": -3.1, "spread": 2.9}, "300 °C": {"r²SCAN": 1.4, "PBEsol": 0.5, "RPBE": 2.5, "spread": 2.0}, "400 °C": {"r²SCAN": 3.1, "PBEsol": 2.4, "RPBE": 4.0, "spread": 1.6}}}, "log10 of the defect's own diffusion coefficient at 300 °C, in cm²/s": {"r²SCAN": -13.6, "PBEsol": -14.4, "RPBE": -12.4}, "limiting saddle, in r²SCAN": {"moving atoms": [{"element": "Ir", "off the straight line": 0.21, "neighbours": {"Si": "1 at 2.24, 1 at 2.33, 1 at 2.60", "Ir": "1 at 2.58, 1 at 2.72"}, "Bader charge": -1.14}, {"element": "Si", "off the straight line": 0.22, "neighbours": {"Ir": "1 at 2.30, 1 at 2.33, 1 at 2.34", "Si": "1 at 2.55"}, "Bader charge": 1.38}, {"element": "Si", "off the straight line": 0.09, "neighbours": {"Ir": "1 at 2.24, 1 at 2.26, 1 at 2.35"}, "Bader charge": 1.43}], "structure": {"elements, in order": "Si16Ir16Si32Ir33", "positions": [[1.0057, 2.7386, 6.5], [3.7766, 12.9355, 6.5], [4.536, 3.531, 8.1267], [1.7651, 5.8735, 8.1267], [1.0057, 9.0083, 6.5], [3.7766, 6.6659, 6.5], [4.536, 9.8006, 8.1267], [1.7651, 12.1431, 8.1267], [6.5474, 9.0083, 6.5], [9.3183, 6.6659, 6.5], [10.0777, 9.8006, 8.1267], [7.3068, 12.1431, 8.1267], [6.5474, 15.2779, 6.5], [9.3183, 12.9355, 6.5], [10.0777, 16.0703, 8.1267], [7.3068, 5.8735, 8.1267], [0.0076, 4.9826, 6.5], [2.7785, 4.4218, 6.5], [11.0758, 7.5567, 8.1267], [2.7632, 1.8478, 8.1267], [0.0076, 11.2523, 6.5], [2.7785, 10.6915, 6.5], [11.0758, 13.8263, 8.1267], [2.7632, 8.1175, 8.1267], [5.5493, 11.2523, 6.5], [8.3202, 10.6915, 6.5], [5.5341, 7.5567, 8.1267], [8.3049, 8.1175, 8.1267], [5.5493, 4.9826, 6.5], [8.3202, 16.9611, 6.5], [5.5341, 13.8263, 8.1267], [8.3049, 14.3871, 8.1267], [0.9979, 2.7498, 9.7702], [3.7547, 12.8971, 9.7381], [4.5028, 3.5437, 11.4096], [1.7505, 5.8529, 11.395], [1.0345, 2.7442, 13.0004], [3.8542, 13.0199, 13.0043], [1.6924, 6.044, 14.4882], [1.0184, 9.0174, 9.7656], [3.7628, 6.6653, 9.7828], [4.5019, 9.8658, 11.4243], [1.7795, 12.1252, 11.4007], [0.9951, 9.0728, 13.0289], [3.8145, 6.5942, 13.0381], [4.4776, 9.6721, 14.5887], [1.7445, 12.3913, 14.5319], [6.5288, 9.0187, 9.7711], [9.3226, 6.6583, 9.774], [10.0734, 9.8183, 11.4018], [7.2825, 12.1171, 11.3577], [6.5588, 9.0622, 12.9881], [9.2663, 6.5892, 13.0259], [10.051, 9.7015, 14.5565], [7.2626, 12.3321, 14.5349], [6.5438, 15.33, 9.7241], [9.3352, 12.885, 9.7383], [10.1119, 16.0656, 11.3648], [7.242, 5.9047, 11.3972], [6.4685, 15.0863, 12.9417], [9.295, 12.9768, 12.9812], [9.9438, 16.0771, 14.688], [7.2366, 6.623, 15.6311], [5.4282, 3.5647, 15.0297], [11.089, 11.2387, 9.7591], [2.7687, 4.4373, 9.7497], [11.0611, 7.5292, 11.3579], [2.7557, 1.8788, 11.3196], [11.0456, 11.2377, 13.1358], [2.7451, 4.4659, 13.0578], [10.9882, 7.5826, 14.3996], [2.7783, 1.8829, 14.4484], [11.0963, 17.5152, 9.7423], [2.7729, 10.6899, 9.7382], [11.0686, 13.8153, 11.3495], [2.746, 8.1529, 11.386], [11.0687, 17.5141, 13.1133], [2.7585, 10.7878, 13.1773], [10.9279, 13.9113, 14.4046], [2.6894, 8.1216, 14.3796], [5.5391, 11.2314, 9.7377], [8.3163, 10.6784, 9.7445], [5.5009, 7.5522, 11.3991], [8.2848, 8.149, 11.3572], [5.5201, 11.2771, 13.1859], [8.276, 10.7778, 13.1139], [5.4854, 7.5965, 14.4054], [8.272, 8.1758, 14.3602], [5.5371, 4.995, 9.7818], [8.3242, 16.9763, 9.803], [5.5172, 13.7782, 11.2112], [8.2927, 14.3567, 11.2483], [5.5686, 4.8356, 13.065], [8.3347, 16.8839, 12.7844], [5.4017, 13.8266, 14.7059], [8.17, 14.4465, 14.4715], [7.5735, 4.4454, 15.2483]]}}}, "across [100]": {"the hops in one period of r²SCAN's route, each in some orientation and sense": [10, 8, 3], "limiting hop": {"r²SCAN": 10, "PBEsol": 10, "RPBE": 11}, "migration barrier, eV": {"r²SCAN": 2.49, "PBEsol": 2.51, "RPBE": 2.18, "spread": "0.34 eV, or 14% of their mean size"}, "rates": {"r²SCAN unstable mode, i THz": 2.2, "r²SCAN Vineyard prefactor from form 1, in the fixed cell, THz": 53.0, "prefactor in a method with another limiting hop or lowest form, from r²SCAN's vibrations of those, as used, THz": {"RPBE": 4.3}, "log10 of the passages over one such saddle each way, per second, over the number of defects in the lowest form": {"100 °C": {"r²SCAN": -19.9, "PBEsol": -20.2, "RPBE": -16.8, "spread": 3.4}, "300 °C": {"r²SCAN": -8.1, "PBEsol": -8.4, "RPBE": -6.5, "spread": 1.9}, "400 °C": {"r²SCAN": -4.9, "PBEsol": -5.1, "RPBE": -3.7, "spread": 1.4}}}, "log10 of the defect's own diffusion coefficient at 300 °C, in cm²/s": {"r²SCAN": -22.5, "PBEsol": -22.8, "RPBE": -20.4}, "limiting saddle, in r²SCAN": {"moving atoms": [{"element": "Ir", "off the straight line": 0.24, "neighbours": {"Si": "1 at 2.21, 1 at 2.29", "Ir": "1 at 2.48, 1 at 2.57, 1 at 2.89"}, "Bader charge": -1.04}, {"element": "Ir", "off the straight line": 0.57, "neighbours": {"Si": "1 at 2.27, 1 at 2.39", "Ir": "1 at 2.48, 1 at 2.84, 1 at 2.96"}, "Bader charge": -0.84}], "structure": {"elements, in order": "Si16Ir16Si32Ir33", "positions": [[1.0057, 2.7386, 6.5], [3.7766, 12.9355, 6.5], [4.536, 3.531, 8.1267], [1.7651, 5.8735, 8.1267], [1.0057, 9.0083, 6.5], [3.7766, 6.6659, 6.5], [4.536, 9.8006, 8.1267], [1.7651, 12.1431, 8.1267], [6.5474, 9.0083, 6.5], [9.3183, 6.6659, 6.5], [10.0777, 9.8006, 8.1267], [7.3068, 12.1431, 8.1267], [6.5474, 15.2779, 6.5], [9.3183, 12.9355, 6.5], [10.0777, 16.0703, 8.1267], [7.3068, 5.8735, 8.1267], [0.0076, 4.9826, 6.5], [2.7785, 4.4218, 6.5], [11.0758, 7.5567, 8.1267], [2.7632, 1.8478, 8.1267], [0.0076, 11.2523, 6.5], [2.7785, 10.6915, 6.5], [11.0758, 13.8263, 8.1267], [2.7632, 8.1175, 8.1267], [5.5493, 11.2523, 6.5], [8.3202, 10.6915, 6.5], [5.5341, 7.5567, 8.1267], [8.3049, 8.1175, 8.1267], [5.5493, 4.9826, 6.5], [8.3202, 16.9611, 6.5], [5.5341, 13.8263, 8.1267], [8.3049, 14.3871, 8.1267], [1.0098, 2.7523, 9.7648], [3.7646, 12.9393, 9.7837], [4.5373, 3.5981, 11.4433], [1.7441, 5.8258, 11.4366], [1.0252, 2.7535, 13.0132], [3.7887, 12.9804, 13.0757], [4.4232, 3.403, 14.7448], [1.277, 5.7461, 14.846], [0.9901, 9.0177, 9.7766], [3.7698, 6.6448, 9.7478], [4.5149, 9.8712, 11.4155], [1.7599, 12.1507, 11.3908], [1.1623, 8.9154, 13.0859], [3.7415, 6.7003, 12.9041], [4.4993, 9.5894, 14.6096], [1.7096, 12.2357, 14.5949], [6.5381, 9.0374, 9.7607], [9.3121, 6.6397, 9.7672], [10.0557, 9.8004, 11.372], [7.28, 12.1248, 11.389], [6.5388, 9.0862, 12.9668], [9.3296, 6.6066, 12.9614], [10.0104, 9.6257, 14.5287], [7.2283, 12.3003, 14.5892], [6.5295, 15.2997, 9.7675], [9.3187, 12.9208, 9.7697], [10.0803, 16.0611, 11.4086], [7.2587, 5.835, 11.3956], [6.4681, 15.2309, 13.0696], [9.252, 12.9648, 12.9994], [10.04, 15.9199, 14.5336], [7.3408, 5.9718, 14.5595], [11.0751, 11.2417, 9.7586], [2.759, 4.4456, 9.7564], [11.0769, 7.5256, 11.3513], [2.7641, 1.9146, 11.3848], [11.0191, 11.2119, 13.0942], [2.7462, 4.4639, 13.189], [10.9939, 7.5404, 14.3843], [2.6409, 1.8353, 14.5204], [11.0725, 17.5026, 9.7767], [2.7617, 10.7127, 9.7789], [11.0773, 13.7924, 11.3912], [2.7583, 8.1582, 11.3075], [11.0705, 17.446, 13.1463], [2.7431, 10.746, 13.0663], [10.9339, 13.7976, 14.4176], [2.4237, 8.8105, 15.1152], [5.5317, 11.2524, 9.7423], [8.3041, 10.7001, 9.7472], [5.5273, 7.5381, 11.3512], [8.2967, 8.1419, 11.336], [5.4835, 11.2322, 13.2287], [8.2575, 10.7664, 13.1606], [5.5481, 7.4917, 14.3161], [8.2282, 8.1086, 14.3274], [5.5281, 4.9783, 9.7408], [8.3008, 16.9663, 9.769], [5.5236, 13.8162, 11.3427], [8.292, 14.4021, 11.3206], [5.4752, 4.8822, 13.2915], [8.277, 16.9546, 13.0924], [5.4067, 13.829, 14.5909], [8.1677, 14.4194, 14.4813], [3.3316, 6.5029, 15.153]]}}}}, "for reference, copper's adatom on (111), calculated alike": {"migration barrier, eV": {"r²SCAN": 0.05, "PBEsol": 0.05, "RPBE": 0.05}, "activation energy, with its formation, eV": {"r²SCAN": 0.94, "PBEsol": 0.99, "RPBE": 0.75}}, "doubts": ["Some of these results are doubtful; see the notes after them."], "notes_on_the_results": {"doubts": ["The potential's search left paths untried or unsettled that might be lower across [100].", "Some of its structures, but not all, have moments on the slab's held underside, and their magnetism lowers them by up to 0.07 eV in r²SCAN. So that much of its energies' differences may not be the defect's own.", "The search found other magnetic states, lower by up to 0.07 eV in r²SCAN. Their energies are used, but their structures weren't relaxed again. r²SCAN tends to overstate metals' magnetism.", "In r²SCAN the Ir adatom on (010) forms for under 0.15 eV, so in equilibrium this face wouldn't stay as it was cut.", "The crystal distorts easily: one vacancy or antisite can shift half of the bulk cell's atoms by about 0.05 Å or more, so its defects' energies and entropies may depend on the cell more than most crystals' do."]}, "run_times": ["r²SCAN relaxation of the crystal, and its stresses in each functional, in the DFT code (8 atoms): 102 s on 16 vCPUs (AMD EPYC).", "r²SCAN relaxation of the clean face in the DFT code (24 atoms): 34 s on 16 vCPUs (AMD EPYC).", "r²SCAN relaxation, 10 runs (96 to 97 atoms): 9 to 16 s each on one H100.", "r²SCAN single point, with a search for lower electronic states, in the DFT code, 20 runs (96 to 97 atoms): 34 to 82 s each on one H100.", "PBEsol single point, with a search for lower electronic states, in the DFT code, 20 runs (96 to 97 atoms): 14 to 38 s each on one H100.", "RPBE single point, with a search for lower electronic states, in the DFT code, 20 runs (96 to 97 atoms): 15 to 32 s each on one H100.", "r²SCAN vibrations in the DFT code (96 atoms): 103 s on one H100.", "search for forms and paths on a learned potential (97 atoms): 7,171 s on 16 vCPUs (AMD EPYC).", "r²SCAN single points on proposed structures in the DFT code, 10 runs (97 atoms): 16 to 37 s each on one H100.", "r²SCAN climbing-image elastic band in the DFT code, 16 runs (97 atoms): 32 to 56 s each on one H100.", "r²SCAN vibrations, for some of the atoms, in the DFT code, 25 runs (97 atoms): 142 to 177 s each on one H100.", "search for forms and paths on a learned potential (97 atoms): 3,974 s on 32 vCPUs (Intel Xeon)."]}